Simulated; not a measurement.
{"formula": "Mn2CrTiTe6", "space_group": "R3", "property": "plasma frequency and Fermi velocity", "method": {"name": "r²SCAN+rVV10", "program": "The DFT code and BoltzTraP2 26.3.1", "known_error": "In our tests on 28 metals, its plasma frequencies missed the measured ones by 13% in the median and were mostly too high, most of all in the magnets Fe and FeSn, at 1.7 and 2.6 times the measured."}, "notes": ["BoltzTraP2 interpolated the bands from 1150 irreducible k-points. The sums over the Fermi surface are at 300 K, without spin–orbit coupling. The plasma frequency is Drude's, unscreened. All electrons are taken to have one mean free path λ, which isn't calculated. Correlations that make electrons heavier are left out.", "These are the figures of the magnetic order that is given, and can change much with that order.", "The remaining notes are on the crystal's structure and ground state.", "r²SCAN+rVV10 can give a metal moments that are too large, or that the real one lacks, and can choose the wrong order."], "values": {"plasma_frequency_eV": 1.93, "rms_fermi_velocity_1e5_m_per_s": 3.27, "resistivity_times_mean_free_path_1e-16_ohm_m2": 46.3, "lowest_plasma_frequency_eV": 1.71, "highest_plasma_frequency_eV": 2.31, "resistivity_times_mean_free_path_along_best_axis_1e-16_ohm_m2": 35.2, "resistivity_times_mean_free_path_along_worst_axis_1e-16_ohm_m2": 54.9, "spin_polarisation_of_current_percent": 78}, "structure": {"cell": {"a": 7.012, "c": 18.3}, "sites": [["Mn", "3a", 0, 0, 0], ["Mn", "3a", 0, 0, 0.4987], ["Cr", "3a", 0, 0, 0.1802], ["Ti", "3a", 0, 0, 0.6776], ["Te", "9b", -0.0019, 0.6753, 0.5903], ["Te", "9b", 0.0143, 0.3426, 0.758]], "relaxed_in": "r²SCAN+rVV10", "starting_structure": "a calculated one from the Alexandria database"}, "ground_state": {"method": "r²SCAN+rVV10", "program": "dft", "energy_above_hull_meV_per_atom": 57, "magnetic_order": "ferromagnetic"}, "notes_on_the_results": {"notes": ["The plasma frequency is 1.71 eV in the ab plane and 2.31 along c, with a root mean square of 1.93.", "The resistivity times λ is 54.9 × 10⁻¹⁶ Ω m² in the ab plane and 35.2 along c, with a harmonic mean of 46.3.", "The mean plasma frequency is 1.82 eV for the majority spin and 0.64 eV for the minority spin, which add in squares. In these sums the two spins have 0.33 and 0.01 states per eV and atom, with root-mean-square velocities of 3.14 and 5.90 × 10⁵ m/s. With one relaxation time, the current's spin polarisation is 78%, in favour of the majority spin."]}, "run_times": {"this_property": ["r²SCAN+rVV10 single point with band energies, 8 runs (10 atoms, 7×7×7 k-mesh, spin-polarised): from 38 s (bands at 56 k-points) to 1.7 min (bands at 320 k-points) on 16 vCPUs, summing to 9.5 min.", "BoltzTraP2, band interpolation and Boltzmann transport, 4 runs (10 atoms, 9 bands): from 3 s (56 irreducible k-points) to 10 s (1,150 irreducible k-points) on 4 vCPUs (AMD EPYC), summing to 22 s.", "Together these used 2.6 vCPU-hours."]}}